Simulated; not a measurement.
{"formula": "MgTe", "space_group": "P6_3mc", "property": "Seebeck coefficient against doping and temperature", "of": {"carriers": "holes"}, "method": {"name": "Boltzmann equation at a constant relaxation time, on HSE06's bands with spin–orbit coupling, as our own script fitted them to its levels and r²SCAN's", "program": "The DFT code and BoltzTraP2 26.3.1", "known_error": "In our only tests with gaps over 1 eV in r²SCAN, on three oxides and TiCoSb, whose gaps reach 2.2 eV, it fell short of all 14 measured coefficients, typically by a third."}, "notes": ["BoltzTraP2 interpolated the bands from 69 k-points that symmetry leaves distinct, and misses further points near the edges by about 2 meV.", "Each mass is that of one parabolic band with as many holes and the same conductivity or Seebeck coefficient.", "The values without an axis are for grains of all orientations side by side.", "While one sign of carrier conducts, the coefficient depends on how the relaxation time changes with energy, and not on its length. The second set of values has scattering in proportion to the density of states, which in doped crystals missed measurements by more, nearly always falling short, and sometimes had the wrong sign.", "The highest power factor is sought among the dopings of 10¹⁷ to 10²¹ per cm³ that give the coefficient the carriers' own sign, and leave the Fermi level within 0.5 eV of the gap.", "Doping only moves the Fermi level in the static crystal's bands, which is crude at 10²¹ per cm³. Phonon drag and polarons are left out, and whether the crystal can be so doped or so heated isn't calculated.", "The remaining notes are on the crystal's structure and ground state.", "The gap in r²SCAN+rVV10 is typically 20 to 30% too narrow, by our tests.", "With spin–orbit coupling a gap in r²SCAN+rVV10 is usually too narrow, so it needn't be nearer the real one than the gap without."], "structure": {"cell": {"a": 4.559, "c": 7.426}, "sites": [["Mg", "2b", "1/3", "2/3", 0], ["Te", "2b", "1/3", "2/3", 0.3762]], "relaxed_in": "r²SCAN+rVV10", "starting_structure": "a measured one from the Crystallography Open Database"}, "values": {"net_doping_per_cm3": [1e+18, 1e+19, 1e+20, 1e+21], "seebeck_coefficient_microvolt_per_K": {"300 K": [547, 350, 165, 46], "600 K": [637, 439, 246, 88], "900 K": [690, 492, 296, 122]}, "seebeck_coefficient_with_scattering_by_density_of_states_microvolt_per_K": {"300 K": [497, 302, 126, 26], "600 K": [587, 389, 199, 51], "900 K": [637, 439, 244, 75]}, "seebeck_coefficient_by_axis_microvolt_per_K": {"a": {"300 K": [550, 353, 167, 47], "600 K": [640, 442, 248, 90], "900 K": [694, 496, 300, 127]}, "c": {"300 K": [542, 345, 161, 45], "600 K": [632, 434, 241, 84], "900 K": [683, 485, 289, 114]}}, "conductivity_over_relaxation_time_1e18_per_ohm_m_s": {"300 K": [0.026, 0.26, 2.6, 24], "600 K": [0.025, 0.25, 2.5, 23], "900 K": [0.024, 0.24, 2.4, 22]}, "conductivity_over_relaxation_time_by_axis_1e18_per_ohm_m_s": {"a": {"300 K": [0.024, 0.24, 2.4, 23], "600 K": [0.024, 0.24, 2.3, 22], "900 K": [0.023, 0.23, 2.3, 22]}, "c": {"300 K": [0.031, 0.31, 3.0, 26], "600 K": [0.029, 0.29, 2.9, 25], "900 K": [0.027, 0.27, 2.7, 24]}}, "fermi_level_below_the_valence_band_top_eV": {"300 K": [-0.1, -0.04, 0.04, 0.23], "600 K": [-0.25, -0.13, 0.0, 0.22], "900 K": [-0.43, -0.25, -0.06, 0.2]}, "conductivity_mass_in_electron_masses": {"300 K": [1.1, 1.1, 1.1, 1.2], "600 K": [1.1, 1.1, 1.1, 1.2], "900 K": [1.2, 1.2, 1.2, 1.3]}, "seebeck_mass_in_electron_masses": {"300 K": [1.5, 1.5, 1.5, 1.6], "600 K": [1.5, 1.5, 1.5, 1.5], "900 K": [1.5, 1.5, 1.5, 1.5]}, "highest_power_factor_over_relaxation_time_1e10_W_per_m_K2_s": {"300 K": 7.2, "600 K": 20, "900 K": 34}, "doping_at_that_power_factor_per_cm3": {"300 K": 1e+20, "600 K": 4e+20, "900 K": 7e+20}, "seebeck_coefficient_at_that_power_factor_microvolt_per_K": {"300 K": 138, "600 K": 134, "900 K": 145}, "gap_of_these_bands_eV": 3.09}, "ground_state": {"method": "r²SCAN+rVV10", "program": "dft", "energy_above_hull_meV_per_atom": 0, "magnetic_order": "none"}, "notes_on_the_results": {"notes": ["The bands are r²SCAN's, corrected by a fit to HSE06's own levels at 56 k-points. Near the edges the fit misses a point that is left out of it by about 2 meV, on average.", "The bands have a gap of 3.09 eV, against a gap of 2.96 eV in r²SCAN with spin–orbit coupling.", "Within 0.3 eV of their top, the valence bands have maxima at Γ (one valley, shared by 2 bands) and at A (one valley, with one spin, 0.30 eV lower). Valleys with a barrier of under 15 meV between them count as one. Where the coupling parts the spins, a valley that is named for a point may lie beside it."]}, "run_times": {"this_property": ["r²SCAN single point, 2 runs (4 atoms): 2 s (75 k-points) and 3 s (320 k-points) on 4 vCPUs (AMD EPYC).", "r²SCAN single point with band energies, 2 runs (4 atoms, 75 k-points): 2 s (bands at 3 k-points) and 5 s (bands at 60 k-points) on 4 vCPUs (AMD EPYC).", "r²SCAN+SOC single point with band energies, 3 runs (4 atoms, 75 k-points): from 10 s (bands at 8 k-points) to 17 s (bands at 30 k-points) on 4 vCPUs (AMD EPYC), summing to 38 s.", "r²SCAN+SOC single point with band energies (4 atoms, 75 k-points, bands at 70 k-points): 14 s on 16 vCPUs (AMD EPYC).", "Gaussian-process model of a hybrid's correction to the bands, 3 runs: 1 to 2 s each on 4 vCPUs (AMD EPYC), summing to 4 s.", "HSE06+SOC single point with band energies, 2 runs (4 atoms, 48 k-points, light settings): 2.9 min (bands at 28 k-points) and 3.2 min (bands at 20 k-points) on 16 vCPUs.", "BoltzTraP2, band interpolation and Boltzmann transport (4 atoms, 14 bands, 69 irreducible k-points): 6 s on 4 vCPUs (AMD EPYC).", "BoltzTraP2, band interpolation and search for valleys (4 atoms, 14 bands, 69 irreducible k-points): 3 s on 4 vCPUs (AMD EPYC).", "Together these used 1.8 vCPU-hours."]}}